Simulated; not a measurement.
{"formula": "Y2MgSe4", "space_group": "Fd-3m", "property": "infrared spectrum", "method": {"name": "r²SCAN+rVV10, from the harmonic vibrations at Γ and the Born charges, with the response to a field in r²SCAN", "program": "dft", "known_error": "In our tests of r²SCAN on 200 measured infrared and Raman lines of 41 crystals, half of the frequencies were within 1.6% and nine in ten within 7%, soft ones worst, but no intensity was compared with a measurement."}, "notes": ["By symmetry, the optical modes are A1g + Eg + 3T2g, seen in Raman spectra alone; 4T1u, seen in infrared spectra alone; and 2A2u + 2Eu + T1g + 2T2u, seen in neither.", "The lines are at their harmonic, transverse frequencies. Stability away from Γ wasn't calculated. Intensities are areas, averaged over directions and for a mole of the formula as it's written. A relative one has the largest as 100, and is null where symmetry forbids the line. Only the main shares of the kinetic energy are given. A line with no motion named may still stretch bonds.", "The remaining notes are on the crystal's structure and ground state.", "The gap in r²SCAN+rVV10 is typically 20 to 30% too narrow, by our tests."], "values": {"infrared_active_lines": 4, "strongest_line_cm-1": 156, "its_intensity_km_per_mol": 1273, "total_intensity_km_per_mol": 2415, "highest_polar_longitudinal_frequency_cm-1": 292, "lines": [{"frequency_cm-1": 49, "symmetry": "T2u", "relative_intensity": null, "raman_active": false, "kinetic_energy": "Se 51%, Y 49%"}, {"frequency_cm-1": 85, "symmetry": "T1u", "relative_intensity": 2, "raman_active": false, "kinetic_energy": "Se 62%, Y 26%"}, {"frequency_cm-1": 90, "symmetry": "Eu", "relative_intensity": null, "raman_active": false, "kinetic_energy": "Y 55%, Se 45%"}, {"frequency_cm-1": 121, "symmetry": "T1g", "relative_intensity": null, "raman_active": false, "kinetic_energy": "Se 100%"}, {"frequency_cm-1": 123, "symmetry": "Eg", "relative_intensity": null, "raman_active": true, "kinetic_energy": "Se 100%"}, {"frequency_cm-1": 129, "symmetry": "T2g", "relative_intensity": null, "raman_active": true, "kinetic_energy": "Se 83%, Mg 17%"}, {"frequency_cm-1": 156, "symmetry": "T1u", "relative_intensity": 100, "raman_active": false, "kinetic_energy": "Y 66%, Se 34%"}, {"frequency_cm-1": 157, "symmetry": "T2u", "relative_intensity": null, "raman_active": false, "kinetic_energy": "Y 51%, Se 49%"}, {"frequency_cm-1": 158, "symmetry": "T2g", "relative_intensity": null, "raman_active": true, "kinetic_energy": "Se 96%"}, {"frequency_cm-1": 170, "symmetry": "Eu", "relative_intensity": null, "raman_active": false, "kinetic_energy": "Se 55%, Y 45%"}, {"frequency_cm-1": 170, "symmetry": "A2u", "relative_intensity": null, "raman_active": false, "kinetic_energy": "Se 75%, Y 25%"}, {"frequency_cm-1": 203, "symmetry": "A1g", "relative_intensity": null, "raman_active": true, "kinetic_energy": "Se 100%"}, {"frequency_cm-1": 221, "symmetry": "T1u", "relative_intensity": 26, "raman_active": false, "kinetic_energy": "Y 66%, Se 34%"}, {"frequency_cm-1": 237, "symmetry": "A2u", "relative_intensity": null, "raman_active": false, "kinetic_energy": "Y 75%, Se 25%"}, {"frequency_cm-1": 250, "symmetry": "T1u", "relative_intensity": 61, "raman_active": false, "kinetic_energy": "Mg 83%", "motion": "stretches Mg–Se"}, {"frequency_cm-1": 257, "symmetry": "T2g", "relative_intensity": null, "raman_active": true, "kinetic_energy": "Mg 78%, Se 22%", "motion": "stretches Mg–Se"}]}, "structure": {"origin_choice": 2, "cell": {"a": 11.588}, "sites": [["Y", "16c", 0, 0, 0], ["Mg", "8b", 0.375, 0.375, 0.375], ["Se", "32e", 0.2459, 0.2459, 0.2459]], "relaxed_in": "r²SCAN+rVV10", "starting_structure": "a calculated one from the Materials Project"}, "ground_state": {"method": "r²SCAN+rVV10", "program": "dft", "energy_above_hull_meV_per_atom": 7, "magnetic_order": "none"}, "notes_on_the_results": {"notes": ["The Born charges, as means over directions and each element's atoms, are 3.51 for Y, 2.45 for Mg and −2.37 for Se. A flat surface's strongest phonon polariton, at which the permittivity is −1, lies at 284 cm⁻¹."]}, "run_times": {"this_property": ["r²SCAN+rVV10 finite-difference Γ-point phonons with their ground state (14 atoms, 4×4×4 k-mesh): 40 s on 16 vCPUs (AMD EPYC).", "r²SCAN DFPT permittivity and Born charges with their ground state (14 atoms, 4×4×4 k-mesh, 4×4×4 k-mesh for the density and further k-points of its own for the field's response): 11 s on 16 vCPUs (AMD EPYC).", "Together these used 14 vCPU-minutes."]}}